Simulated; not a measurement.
{"formula": "Cs2SrH2F2", "space_group": "I4/mmm", "property": "refractive index and optical absorption", "method": {"name": "r²SCAN+rVV10 by independent particles, moved to HSE06's gap, without excitons, local fields, phonons or spin–orbit coupling", "program": "dft", "known_error": "In our tests on 54 crystals with direct gaps over 1.2 eV, it missed the refractive index measured below the gap by 3% on average, while Abbe numbers were about a quarter too high, and absorption near the edge was often only half the measured."}, "notes": ["The onsets rest on HSE06's gap, which is too narrow in such halides, and leave out excitons, which lower a real edge and so take back part of that error. In our tests on five, that gap lay from 1.5 eV under the measured edge of absorption to 0.3 above it.", "Coordinates of k are in the reciprocal axes of the conventional cell.", "The remaining notes are on the crystal's structure and ground state.", "The gap in r²SCAN+rVV10 is typically 20 to 30% too narrow, by our tests."], "values": {"refractive_index_at_long_wavelengths": 1.6, "electronic_permittivity": 2.57, "refractive_index_at_589_nm": 1.63, "refractive_index_at_589_nm_by_polarisation": {"across c": 1.62, "along c": 1.63}, "birefringence_at_long_wavelengths": 0.008, "birefringence_at_589_nm": 0.009, "abbe_number": 34, "onset_of_direct_absorption_at_1_per_μm_eV": 4.81, "onset_above_band_gap_eV": 0.16, "onset_of_direct_absorption_at_10_per_μm_eV": 5.53, "direct_absorption_at_589_nm_per_μm": 0, "efficiency_of_an_ideal_solar_cell_0.5_μm_thick_by_direct_absorption_percent": 0.0}, "structure": {"cell": {"a": 4.691, "c": 15.056}, "sites": [["Cs", "4e", 0, 0, 0.3479], ["Sr", "2a", 0, 0, 0], ["H", "4c", 0, 0.5, 0], ["F", "4e", 0, 0, 0.1583]], "relaxed_in": "r²SCAN+rVV10", "starting_structure": "a calculated one from the Alexandria database"}, "ground_state": {"method": "r²SCAN+rVV10", "program": "dft", "energy_above_hull_meV_per_atom": 66, "magnetic_order": "none"}, "notes_on_the_results": {"notes": ["Every transition is moved up by 0.69 eV, which makes the least direct gap 4.80 eV, as in HSE06. The band gap in HSE06 is 4.65 eV, and without phonons nothing is absorbed between the two.", "The transition across r²SCAN+rVV10's least direct gap, at the zone-boundary point k = (0.5, 0.5, 0), is weak: its Kane energy 2|p|²/m is 0.41 eV, as a mean over polarisations (0.62 across c and 0.00 along c). The first transition at that point whose mean Kane energy is 1 eV or more lies 0.60 eV higher.", "Some polarisation reaches 1 per μm at 4.80 eV, and at 5.40 eV all of them do, a spread of 0.59 eV. By axis, it is first reached at 4.80 eV across c and 5.40 eV along c.", "Up to 12 eV, the mean ε₂, smoothed by 0.1 eV, has peaks of 1.7 at 6.4 eV and 2.3 at 8.6 eV."]}, "run_times": {"this_property": ["HSE06 single point with band energies (7 atoms, 32 k-points, bands at 3 k-points): 9 s on 16 vCPUs (Intel Xeon).", "r²SCAN+rVV10 single point with independent-particle optics (7 atoms, 100 k-points, 50-point k-mesh for the optics, 59 bands, k·p interpolation between the k-points): 26 s on 4 vCPUs (Intel Xeon).", "r²SCAN+rVV10 single point with independent-particle optics (7 atoms, 100 k-points, 1 k-point for the optics, 22 empty bands): 16 s on 4 vCPUs (Intel Xeon).", "Together these used 5.2 vCPU-minutes."]}}